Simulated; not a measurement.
{"formula": "ZnBeGe2N4", "space_group": "I-4", "property": "point defect", "of": {"defect": "Zn vacancy"}, "method": {"name": "DD-RSH-CAM supercell at one k-point, with the atoms held where r²SCAN left them after a search in PBEsol, and corrected for its size", "program": "VASP 6.6.1, with our DFT code for the band gap and the permittivities, and pydefect 0.10.1 for the correction"}, "notes": ["Charges from +4 to −2 were calculated, in a supercell of 80 atoms whose images lie 9.7 Å apart. There, at one mean-value k-point, away from Γ, VASP relaxed 40 defect structures with PBEsol, and then, with r²SCAN, the best at each charge that the defect held. A relaxation stops, often at its first step in the second functional, once it is predicted to gain under 4 meV more in the first or 8 meV in the second, and that gain is counted. One that runs out of steps may have up to 50 meV left. The size correction (after Kumagai and Oba) uses a static permittivity of 9.7 to 9.8 by axis.", "At a charge of 0 or above, the vacancy's holes can bond the anions around it in many ways. So further starting structures brought those anions together, or moved one towards the empty site. The most promising new structures, if any, were also relaxed in r²SCAN, and count where it finds them clearly lower. A still lower one isn't ruled out.", "The remaining notes are on the crystal's structure and ground state.", "The gap in r²SCAN is typically 20 to 30% too narrow, by our tests."], "caution": "Some of these results are doubtful; see the notes after them.", "values": {"host_band_gap_eV": 4.36, "stable_charges": [4, 3, 2, 0, -1, -2], "transition_levels": [{"charges": "+4/+3", "above_valence_band_eV": 0.56, "below_conduction_band_eV": 3.8}, {"charges": "+3/+2", "above_valence_band_eV": 0.58, "below_conduction_band_eV": 3.78}, {"charges": "+2/0", "above_valence_band_eV": 0.71, "below_conduction_band_eV": 3.65}, {"charges": "0/-1", "above_valence_band_eV": 1.68, "below_conduction_band_eV": 2.69}, {"charges": "-1/-2", "above_valence_band_eV": 2.2, "below_conduction_band_eV": 2.16}]}, "structure": {"cell": {"a": 4.352, "c": 8.648}, "sites": [["Zn", "2a", 0, 0, 0], ["Be", "2c", 0, 0.5, 0.25], ["Ge", "2b", 0, 0, 0.5], ["Ge", "2d", 0, 0.5, 0.75], ["N", "8g", 0.2286, 0.2429, 0.3658]], "relaxed_in": "r²SCAN", "starting_structure": "a calculated one from the Open Quantum Materials Database"}, "ground_state": {"method": "r²SCAN", "program": "our DFT code", "energy_above_hull_meV_per_atom": 38, "magnetic_order": "none"}, "notes_on_the_results": {"notes": ["VASP then ran DD-RSH-CAM on eight of the defect's structures and on the perfect cell, with the atoms held. Those are the states that were stable in r²SCAN or might become so, and the hybrid hasn't tested any other charge. The valence-band top is the perfect cell's highest level, moved by r²SCAN's step from its k-point to the true top, and the gap of 4.4 eV is DD-RSH-CAM's by our DFT code. DD-RSH-CAM's share of exact exchange falls from 100% at short range to 19% at long range, which is the inverse of the crystal's electronic permittivity, and is half way between at 0.3 Å.", "As the Fermi level rises through the gap, the defect's charge goes from +4 to +3, then +2, then 0, then −1, then −2. (+4/+3) lies 0.56 eV above the valence-band top and 3.80 eV below the conduction-band bottom. (+3/+2) lies 0.58 eV above the valence-band top and 3.78 eV below the conduction-band bottom. (+2/0) lies 0.71 eV above the valence-band top and 3.65 eV below the conduction-band bottom. It takes more than one electron at once (negative U), and there the charge +1 lies 0.50 eV higher. (0/−1) lies 1.68 eV above the valence-band top and 2.69 eV below the conduction-band bottom. (−1/−2) lies 2.20 eV above the valence-band top and 2.16 eV below the conduction-band bottom.", "Counting from the valence-band top, the study from r²SCAN's energies, in HSE06's gap of 3.8 eV, has (+2/−1) unsettled at 0.63 eV; (−1/−2) at 1.76 eV. That puts (−1/−2) 2.07 eV below HSE06's conduction-band bottom. That study's energy at a charge of −1 isn't plain r²SCAN's, whose self-interaction tends to spread a carrier. The trapped hole's energy is taken from its orbital, as calculated in the same structure without that carrier. Not all of that study's levels are settled.", "At a charge of −2, its 4 nearest N (at first 2.00 Å away) move by under 0.05 Å on average. At a charge of −1, with one unpaired electron and 70% of the atoms' spin on one N, its 4 nearest N (at first 2.00 Å away) move about 0.05 Å outwards. At a charge of 0, with two unpaired electrons and 69% of the atoms' spin on two N, its 4 nearest N (at first 2.00 Å away) move about 0.05 Å outwards. At a charge of +2, one N atom nearby moves 2.2 Å, into the empty site, and then has 3 N at 1.53 to 1.61 Å. At a charge of +3, with one unpaired electron and 50% of the atoms' spin on one N, one N atom nearby moves 2.4 Å, into the empty site, and then has 3 N at 1.45 to 1.49 Å.", "At a charge of +3, DD-RSH-CAM leaves a force of 1.5 eV/Å, net of any in the perfect cell, on an atom, so that state might gain up to some tenths of an eV by relaxing. With self-interaction taken out, the study in r²SCAN traps a hole 1.76 eV from the valence-band top, at a charge of −1. Methods can differ by half an eV or more on such a carrier, even on one structure.", "Each charge's spin was chosen at a k-point that splits degenerate levels, and in PBEsol unless another came close there, so a higher one may be the true one. At a charge of +2 and +3 it has in effect become N on Zn's site beside a vacancy of N. No barrier to that change was calculated, so a plain vacancy may persist, with other levels. Only the nearest neighbours are listed, so longer bonds may be left out.", "The charge +3 is stable by only 0.01 eV, which is within this method's error, so it may not be stable at all."], "on_the_method": {"known_error": "This sort of defect wasn't checked systematically, but donors' levels deeper than 0.1 eV were 0.4 eV from measured ones on average, and anion vacancies' 0.2 eV."}}, "run_times": {"this_property": ["Our DFT code, r²SCAN DFPT permittivity and Born charges with their ground state (8 atoms, 6×6×6 k-mesh, further k-points of its own for the field's response): 12 s on 16 vCPUs (AMD EPYC).", "Our DFT code, RPA@r²SCAN dielectric matrix at one q-point with its ground state (8 atoms, 9 k-points, 735 empty bands, 150 eV screening cutoff): 13 s on 4 vCPUs (AMD EPYC).", "Our DFT code, DD-RSH-CAM single point (8 atoms, 128 k-points): 19 s on 16 vCPUs (AMD EPYC).", "Our DFT code, r²SCAN single point (8 atoms, 128 k-points): 4 s on 4 vCPUs (AMD EPYC 9R45).", "Our DFT code, HSE06 single point (8 atoms, 128 k-points): 15 s on 16 vCPUs (AMD EPYC).", "Our DFT code, r²SCAN single point with band energies (8 atoms, 245 k-points, bands at 4 k-points): 8 s on 4 vCPUs (AMD EPYC).", "Our DFT code, r²SCAN DFPT Γ-point phonons, permittivity and Born charges with their ground state (8 atoms, 6×6×6 k-mesh, further k-points of its own for the field's response): 18 s on 16 vCPUs (AMD EPYC).", "pydefect, finite-size charge corrections, 53 runs: 2 to 3 s each on 4 vCPUs, summing to 1.8 min.", "Its runs, timed or not, include those on the perfect crystal, and the semilocal search for the defect's structures."]}}